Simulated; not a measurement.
{"formula": "HgCd2O3", "space_group": "R-3m", "property": "shifts of the vibrations at Γ with pressure", "method": {"name": "harmonic modes at Γ, from force constants by perturbation theory in r²SCAN, in cells with 2% less and more volume, with the shape and atoms relaxed", "program": "The DFT code, with our own scripts for the modes and their slopes", "known_error": "In our tests on 14 insulators without moments, half of 62 measured slopes, all under 10 cm⁻¹ per GPa, were met within 0.4, and nine in ten within 1.1."}, "notes": ["A Grüneisen parameter is −d ln ν/d ln V, and a slope is that times the frequency over the bulk modulus, both at zero pressure and 0 K.", "In our tests, two codes' Grüneisen parameters differed by up to 0.15 for lines above 170 cm⁻¹, and mostly by up to 0.4 for those from 90 to 150, and none under 90 was compared. For a line near 90 cm⁻¹ that pressure softens fast, they were −5.9 and −4.4.", "Polar modes are taken at their transverse frequencies.", "Wavevectors q are in the reciprocal axes of the conventional cell.", "The values leave out spin–orbit coupling.", "The remaining notes are on the crystal's structure and ground state.", "The gap of an oxide of Zn, Cd, In or tetravalent Sn in r²SCAN is often half the real one."], "caution": "Some of these results are doubtful; see the notes after them.", "values": {"highest_mode_slope_cm-1_per_GPa": 6.1, "highest_mode_gruneisen_parameter": 0.98, "least_gruneisen_parameter_of_modes_from_50_cm-1": 0.3, "modes": [{"frequency_cm-1": 67, "symmetry": "Eg", "allowed_in": "Raman", "gruneisen_parameter": 1.4, "slope_cm-1_per_GPa": 0.9, "kinetic_energy_and_motion": "Cd 84%, O 16%"}, {"frequency_cm-1": 71, "symmetry": "Eu", "allowed_in": "infrared", "gruneisen_parameter": 0.3, "slope_cm-1_per_GPa": 0.2, "kinetic_energy_and_motion": "Hg 56%, Cd 39%"}, {"frequency_cm-1": 158, "symmetry": "A2u", "allowed_in": "infrared", "gruneisen_parameter": 1.5, "slope_cm-1_per_GPa": 2.2, "kinetic_energy_and_motion": "Cd 49%, Hg 46%"}, {"frequency_cm-1": 181, "symmetry": "A1g", "allowed_in": "Raman", "gruneisen_parameter": 1.31, "slope_cm-1_per_GPa": 2.2, "kinetic_energy_and_motion": "Cd 99%"}, {"frequency_cm-1": 220, "symmetry": "Eu", "allowed_in": "infrared", "gruneisen_parameter": 3.68, "slope_cm-1_per_GPa": 7.6, "kinetic_energy_and_motion": "O 95%; stretches Cd–O"}, {"frequency_cm-1": 248, "symmetry": "Eg", "allowed_in": "Raman", "gruneisen_parameter": 1.73, "slope_cm-1_per_GPa": 4.0, "kinetic_energy_and_motion": "O 84%, Cd 16%; turns HgO₂ groups"}, {"frequency_cm-1": 296, "symmetry": "Eu", "allowed_in": "infrared", "gruneisen_parameter": 1.24, "slope_cm-1_per_GPa": 3.5, "kinetic_energy_and_motion": "O 90%; bends HgO₂ groups"}, {"frequency_cm-1": 360, "symmetry": "A2u", "allowed_in": "infrared", "gruneisen_parameter": 1.82, "slope_cm-1_per_GPa": 6.2, "kinetic_energy_and_motion": "O 94%; stretches Cd–O"}, {"frequency_cm-1": 640, "symmetry": "A1g", "allowed_in": "Raman", "gruneisen_parameter": 0.99, "slope_cm-1_per_GPa": 6.0, "kinetic_energy_and_motion": "O 99%; stretches Hg–O symmetrically"}, {"frequency_cm-1": 659, "symmetry": "A2u", "allowed_in": "infrared", "gruneisen_parameter": 0.98, "slope_cm-1_per_GPa": 6.1, "kinetic_energy_and_motion": "O 90%; stretches Hg–O antisymmetrically"}], "bulk_modulus_GPa": 106, "percent_change_of_axes_for_1_percent_of_volume": {"a": 0.46, "c": 0.08}}, "structure": {"cell": {"a": 3.42, "c": 26.827}, "sites": [["Hg", "3a", 0, 0, 0], ["Cd", "6c", 0, 0, 0.2161], ["O", "3b", 0, 0, 0.5], ["O", "6c", 0, 0, 0.0736]], "relaxed_in": "r²SCAN", "starting_structure": "a calculated one from the Alexandria database"}, "ground_state": {"method": "r²SCAN", "program": "dft", "energy_above_hull_meV_per_atom": 7, "magnetic_order": "none"}, "notes_on_the_results": {"notes": ["Its harmonic spectrum, by frozen waves, leaves it unsettled whether any mode is imaginary. The lowest came out at 7i cm⁻¹ at q = (0, 0, 3/2)."]}, "run_times": {"this_property": ["r²SCAN relaxation in a fixed cell, 5 runs (6 atoms, 512 k-points): from 6 s (1 step) to 10 s (4 steps) on 4 vCPUs (Intel Xeon), summing to 40 s.", "r²SCAN DFPT Γ-point phonons with their ground state, 3 runs (6 atoms, 512 k-points): 10 to 30 s each on 16 vCPUs, summing to 67 s.", "Together these used 21 vCPU-minutes."]}}